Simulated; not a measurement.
{"formula": "LaRhO3", "space_group": "Pnma", "property": "the gap, split-off energies, and Rashba and valley splittings of an insulator", "method": {"name": "a study of the band edges with spin–orbit coupling, starting from the crystal as relaxed in r²SCAN", "program": "dft", "settings": {"functional": "r2SCAN"}, "run_in": "r²SCAN with spin–orbit coupling", "as_run": ["The DFT code calculated the crystal again in r²SCAN with spin–orbit coupling, self-consistently and with no atom moved."], "in_general": "The DFT code finds the band edges self-consistently with spin–orbit coupling, on the ground state's structure. A Rashba or other linear coefficient is half the slope at which the spins' branches part, from where time reversal joins them. In r²SCAN, split-off energies lie typically 5% under the measurements in Carrier and Wei (arXiv:cond-mat/0403409). One giant Rashba splitting matches Sakano's photoemission (arXiv:1205.3005). The gaps are too narrow. The DFT code gives the levels and spins. Our own scripts take their differences and slopes, and take the crystal field out of a split-off energy by Hopfield's model."}, "notes": ["The DFT code calculated the crystal again in r²SCAN with spin–orbit coupling, self-consistently and with no atom moved.", "The crystal has an inversion, which with time reversal keeps every level twofold, so no band's spins are split."], "structure": {"cell": {"a": 5.751, "b": 7.904, "c": 5.516}, "sites": [["La", "4c", 0.0616, 0.25, 0.4843], ["Rh", "4a", 0, 0, 0], ["O", "4c", 0.4759, 0.25, 0.5966], ["O", "8d", 0.2004, 0.5493, 0.6951]], "relaxed_in": "r²SCAN", "starting_structure": "a measured one from the Crystallography Open Database"}, "values": {"band_gap_with_spin–orbit_coupling_in_r²SCAN_in_eV": 0.83, "split-off_energy_of_the_valence_edge_in_r²SCAN_in_eV": null, "spin_splitting_at_the_valence_edge_in_r²SCAN_in_meV": 0, "linear_coefficient_of_the_valence_edge's_spin_splitting_in_r²SCAN_in_eV_Å": 0, "share_of_Rashba's_pattern_in_the_valence_edge's_spins_in_r²SCAN_in_%": 0, "share_of_the_valence_edge's_spins_on_one_axis_in_r²SCAN_in_%": null, "overall_share_of_the_valence_edge's_spins_on_one_axis_in_r²SCAN_in_%": null, "split-off_energy_of_the_conduction_edge_in_r²SCAN_in_eV": null, "spin_splitting_at_the_conduction_edge_in_r²SCAN_in_meV": 0, "linear_coefficient_of_the_conduction_edge's_spin_splitting_in_r²SCAN_in_eV_Å": 0, "share_of_Rashba's_pattern_in_the_conduction_edge's_spins_in_r²SCAN_in_%": 0, "share_of_the_conduction_edge's_spins_on_one_axis_in_r²SCAN_in_%": null, "overall_share_of_the_conduction_edge's_spins_on_one_axis_in_r²SCAN_in_%": null, "valley_splitting_of_the_valence_edge_in_r²SCAN_in_meV": 0}, "notes_on_the_results": {"notes": ["Band gap with the coupling: 0.83 eV, direct, at Γ, against 0.84 eV without it.", "Without the coupling, the conduction edge at Γ has three levels within 168 meV. With it, the second pair of levels there lies 52 meV higher than the first, and the third 175 meV higher. The closest fit to one threefold level has a split-off energy of 42 meV. That doesn't count as a value, since they may be unrelated f levels of La.", "Without the coupling, the valence edge isn't a threefold level that lies clear of the other bands, so it gets no split-off energy."]}, "run_times": {"this_calculation": ["r²SCAN+SOC single point with band energies (20 atoms, 72 k-points, with a search for the band edges over many further k-points): 28 s on 16 vCPUs (AMD EPYC)."]}}